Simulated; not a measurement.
{"formula": "Na2PbVCl8", "space_group": "P2/m", "property": "magnetic ground state among collinear orders", "method": {"name": "r²SCAN+U+rVV10 (U = 1 eV on V)", "program": "dft", "known_error": "On oxides and halides with a U in our tests, it told rightly whether a magnet has a net moment or is an antiferromagnet in 158 of 184, missed measured ordered moments by 0.3 μB on average, and gave an order to 10 of 11 that really have none. Its competing phases and elements may have used any of our builds. Put on one zero, their energies agreed within 0.13 meV per atom in nine of ten, but about one magnetic run in fifty ended in another state."}, "notes": ["The moments are spins alone, and a site's is that within a sphere whose radius is about 0.4 of its atom's shortest bond.", "A label such as Cl1 counts that element's sites, in the structure's order.", "The values with spin–orbit coupling rest on a further run, with no atom moved and the spins started along c. All the others leave it out.", "In our tests on five chlorides and bromides, the gap in r²SCAN with a U was up to 1.5 eV too narrow."], "caution": "Some of these results are doubtful; see the notes after them.", "structure": {"cell": {"a": 5.963, "b": 7.969, "c": 6.316, "beta": 91.81}, "sites": [["Na", "2i", 0, 0.2666, 0], ["Pb", "1g", 0.5, 0, 0.5], ["V", "1h", 0.5, 0.5, 0.5], ["Cl", "2m", 0.2235, 0, 0.1599], ["Cl", "2n", 0.2707, 0.5, 0.1926], ["Cl", "4o", 0.2743, 0.2849, 0.6467]], "relaxed_in": "r²SCAN+U+rVV10 (U = 1 eV on V)", "starting_structure": "a calculated one from the Alexandria database"}, "values": {"magnetic_order": "antiferromagnetic", "kind_of_order_is_decided_in_this_method": true, "net_moment_μB_per_formula_unit": 0.0, "site_moments_μB": {"Pb": [0.1, -0.1], "V": [1.56, -1.56], "Cl1": [0.08, -0.08], "Cl3": [0.06, -0.06]}, "with_spin_orbit": {"sizes_of_spin_moments_μB": {"V": 1.57}}, "without_it_on_the_same_k_points": {"sizes_of_spin_moments_μB": {"V": 1.56}}, "list_of_orders": [{"order": "the ground state's order (spins opposed in none of the V–V pairs at 5.96 Å, all at 6.32 Å and none at 7.97 Å)", "energy_meV_per_magnetic_atom": -15.2}, {"order": "spins opposed in all of the V–V pairs at 5.96 Å, none at 6.32 Å and none at 7.97 Å", "energy_meV_per_magnetic_atom": -15.1}, {"order": "parallel spins", "energy_meV_per_magnetic_atom": 0}, {"order": "spins opposed in all of the V–V pairs at 5.96 Å, all at 6.32 Å and none at 7.97 Å", "energy_meV_per_magnetic_atom": 0.2}]}, "ground_state": {"method": "r²SCAN+U+rVV10", "program": "dft", "energy_above_hull_meV_per_atom": 62}, "notes_on_the_results": {"notes": ["By their coarse meshes of k-points, the list's energies can be several meV off.", "Spins are parallel out to 5.96 Å, and opposed in all of the V–V pairs at 6.32 Å and in none at 7.97 Å. The spins form alternating (001) layers, 6.3 Å apart.", "This is the lowest state found from nine collinear starts. The list's distances and energies, per V, are from rougher runs with fewer k-points, on the structure relaxed from parallel spins. With the two compared states relaxed and with the full k-points, this state lies 23 meV per V below parallel spins. The list leaves out further states, from +56 up.", "The electrons with a U may settle in several states, and this is the lowest that a search found in this cell."]}}